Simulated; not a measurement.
{"formula": "Fe2ZrAl", "space_group": "Fm-3m", "property": "magnetocrystalline anisotropy and orbital moments", "method": {"name": "r²SCAN with spin–orbit coupling, in the projected form, by second variation, summed by tetrahedra", "program": "dft", "known_error": "On 20 ferromagnetic metals in our tests, given their measured structures and orders, it had the measured easy direction for 16 and the anisotropy constant within a factor of two for 10, but another order can reverse its sign. r²SCAN has no unique form for spins that can tilt. On 60 random magnets with small cells, in the DFT code but with smearing, older PAW data and coarser k-meshes, the spin–orbit part in its multicollinear form, which we trust less, differed from the projected form's by a median of 21%, and had the other sign for 6. In the projected form, second variation came within 10% of self-consistent runs for 56 of the 58 of those that had both."}, "notes": ["The anisotropy is for 0 K, and includes the dipolar energy. We haven't tested the orbital moments against measurements.", "The remaining notes are on the crystal's structure and ground state.", "r²SCAN puts the magnetic metals Cr, Fe and Co too low in energy beside many of their compounds, so one that has been made can seem unstable, most of all where that element is among its competing phases.", "r²SCAN can give a metal moments that are too large, or that the real one lacks, and can choose the wrong order."], "caution": "The crystal's structure or ground state is in some doubt; see the notes after the results.", "values": {"anisotropy_constant_MJ_per_m3": -1.16, "anisotropy_energy_meV_per_magnetic_atom": -0.21, "easy_plane_at_right_angles_to": "c", "direction_is_clear_of_the_k_point_error": true, "orbital_moments_μB": {"spins along c": {"Fe": 0.059}, "spins along a": {"Fe": 0.061}}}, "structure": {"cell": {"a": 6.183}, "sites": [["Fe", "8c", 0.25, 0.25, 0.25], ["Zr", "4a", 0, 0, 0], ["Al", "4b", 0.5, 0.5, 0.5]], "relaxed_in": "r²SCAN", "starting_structure": "a calculated one from the Open Quantum Materials Database"}, "ground_state": {"method": "r²SCAN", "program": "dft", "energy_above_hull_meV_per_atom": 170, "magnetic_order": "antiferromagnetic"}, "notes_on_the_results": {"notes": ["In the calculated order, spins are opposed in 1/3 of the Fe–Fe pairs at 3.09 Å and in 2/3 at 4.37 Å. The real crystal's pattern can be another.", "Spin–orbit coupling is added to the collinear state by second variation. In r²SCAN the spin moments within atomic spheres are Fe ±2.35 μB.", "The spins lie in the plane at right angles to c. Along c they cost 0.213 meV per magnetic atom more, so K = −1.16 MJ/m³, to within about 0.05 from the k-points and how they are summed. The order has less symmetry than the crystal, and this is for the domain whose spins are reversed by the shortest step along [011] and kept by that along [110].", "In meV per magnetic atom, the energy along a less that along c is made of −0.171 from spin–orbit coupling in second variation with smearing, +0.016 from removing the smearing and −0.059 from the dipolar fields between the atoms (without a sample's shape). Half the change in each element's spin–orbit energy is Fe −0.244, Zr +0.075, Al +0.002. That splits what two elements cause together equally between them, and would add up to the first part if second order were exact.", "Orbital moments are means over a site's atoms, projected on orthogonalised (Löwdin) atomic orbitals, in second variation, and positive where parallel to the atom's spin.", "The dipolar part is summed over the spin density of the run without spin–orbit coupling. It leaves out each atom's field on itself, taking an atom to be all the points that lie nearest to it. With touching spheres as the atoms, it would be −0.055 meV per magnetic atom, in place of −0.059.", "In its projected form, r²SCAN sees the spin density only along the direction that is being tested, so a tilt of the spins away from that direction has no exchange field.", "The finest k-mesh has 3,456 points. The directions' energies are summed on it by tetrahedra, which have no smearing but converge more slowly with the k-mesh. The density, the spin and orbital moments and the elements' shares have a Gaussian smearing of 0.1 eV. The PAW data and the cutoff, of 561 eV, are the defaults of the DFT code.", "The remaining notes are on the crystal's structure and ground state.", "In its magnetic order, a distortion strains the crystal by up to 1.7%, which is averaged out in the structure that is given."]}, "run_times": {"this_property": ["r²SCAN single point (8 atoms, 432 k-points, spin-polarised): 58 s on 4 vCPUs (Intel Xeon).", "NumPy and SciPy, dipolar sum over the spin density: 10 s on 4 vCPUs (Intel Xeon).", "r²SCAN single point with force-theorem magnetic anisotropy, continued from the converged state (8 atoms, 432 k-points, 3,456-point k-mesh for the non-self-consistent bands, spin-polarised): 12 min on 4 vCPUs (Intel Xeon).", "Together these used 51 vCPU-minutes."]}}